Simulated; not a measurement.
{"formula": "Ba2ZnIn", "space_group": "P4/mmm", "property": "relaxed structure and formation energy", "method": {"name": "r²SCAN", "program": "dft", "known_error": "On alloys and other crystals with few anions or none in our tests, it missed measured formation enthalpies by 0.05 eV per atom and volumes by 1.5% on average. Its competing phases and elements may have used any of our builds. Put on one zero, their energies agreed within 0.13 meV per atom in nine of ten, but about one magnetic run in fifty ended in another state."}, "notes": ["A learned potential took the relaxation's first steps, and DFT finished it. No distortion of lower symmetry was looked for, except any that an order of spins or orbitals brings, so the crystal may be unstable against one.", "The hull is built from a list of measured and predicted phases of these elements, in the same method. Most of those were relaxed by a learned potential and then loosely by DFT, which in a few left the potential's cell as it was.", "The states at the Fermi level are averaged over about 0.1 eV.", "The formation energy is relative to bcc Ba, hcp Zn and tetragonal In."], "structure": {"cell": {"a": 5.955, "c": 4.157}, "sites": [["Ba", "2e", 0, 0.5, 0.5], ["Zn", "1a", 0, 0, 0], ["In", "1c", 0.5, 0.5, 0]], "relaxed_in": "r²SCAN", "before_relaxation": {"source": "a calculated one from the Alexandria database", "space_group": "P4/mmm", "cell": {"a": 5.958, "c": 4.206}, "sites": [["Ba", "2e", 0, 0.5, 0.5], ["Zn", "1a", 0, 0, 0], ["In", "1c", 0.5, 0.5, 0]]}}, "values": {"formation_energy_eV_per_atom": -0.338, "energy_above_hull_meV_per_atom": 61, "cohesive_energy_eV_per_atom": 2.32, "band_gap_eV": 0.0, "states_at_fermi_level_per_eV_per_atom": 0.71, "unenhanced_sommerfeld_coefficient_mJ_per_K2_per_mol_of_atoms": 1.67, "density_g_per_cm3": 5.12, "volume_Å3_per_atom": 36.85, "magnetic_order": "none", "dimensions_of_bonding": 3, "is_polar": false, "nearest_neighbours_Å": {"Ba–In": 3.63, "Ba–Zn": 3.63}, "neighbours": {"Ba": "4 Zn at 3.63 Å, 4 In at 3.63 Å and 6 Ba (2 at 4.16 and 4 at 4.21 Å)", "Zn": "8 Ba at 3.63 Å", "In": "8 Ba at 3.63 Å"}, "lowest_mixture_of_other_formulas": [{"formula": "Ba28In11", "space_group": "Imm2", "share_of_atoms": 0.459, "formation_energy_eV_per_atom": -0.395, "structure_is_by_analogy": true}, {"formula": "BaZn5", "space_group": "Cmcm", "share_of_atoms": 0.3, "formation_energy_eV_per_atom": -0.26, "structure_is_from": "the Materials Project"}, {"formula": "BaIn", "space_group": "Cmcm", "share_of_atoms": 0.241, "formation_energy_eV_per_atom": -0.579, "structure_is_from": "the Materials Project"}], "energy_above_that_mixture_meV_per_atom": 61}, "notes_on_the_results": {"notes": ["Another structure of this formula, one from the Materials Project in space group Fm-3m, lies 6 meV per atom below the crystal. That structure has a formation energy of −0.344 eV per atom and 37.0 Å³ per atom, and is listed with 4 atoms in its primitive cell. On its own mesh of k-points, that structure's gap is zero in r²SCAN.", "No lower state came from starting with parallel or opposed spins. The first, coarse run had moments, which died in the relaxation."]}, "run_times": {"relaxation_and_ground_state": ["The learned potential PET-MAD, first guess at the structure, which DFT may not use (4 atoms): 19 s on 4 vCPUs (AMD EPYC).", "r²SCAN single point, 10 runs: from 5 s (4 atoms, 216 k-points, light settings) to 19 s (8 atoms, 160 k-points, spin-polarised, light settings) on 4 vCPUs (AMD EPYC), summing to 1.9 min.", "r²SCAN relaxation, 2 runs (4 atoms, 250 k-points, spin-polarised, 5 steps): 26 to 30 s each on 4 vCPUs (AMD EPYC).", "r²SCAN relaxation (4 atoms, 1,408 k-points, 5 steps): 12 s on 16 vCPUs (AMD EPYC).", "r²SCAN single point with band energies (4 atoms, 300 k-points, bands at 163 k-points): 12 s on 4 vCPUs (AMD EPYC).", "Together these used 16 vCPU-minutes."]}}